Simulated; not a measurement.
{"formula": "ZnTi(BO3)2", "space_group": "P2_1/c", "property": "point defect", "of": {"defect": "Pr on Zn's site"}, "method": {"name": "HSE06 supercell at one k-point, with the atoms held where r²SCAN left them after a search in PBEsol, and corrected for its size, with the 4f electrons of Pr held in the core, as many as Pr³⁺ has", "program": "VASP 6.6.1, with our DFT code for the band gap and the permittivities, and pydefect 0.10.1 for the correction", "known_error": "This sort of defect wasn't checked systematically, but donors' levels deeper than 0.1 eV were 0.3 eV from measured ones on average, and anion vacancies' 0.5 eV; any level at which the 4f shell of Pr gains or loses an electron is missing, and so is any charge that needs one."}, "notes": ["Charges from +1 to −1 were calculated, in a supercell of 120 atoms whose images lie 10.5 Å apart. There, at one mean-value k-point, away from Γ, VASP relaxed ten defect structures with PBEsol, and then, with r²SCAN, the best at each charge that the defect held. A relaxation stops, often at its first step in the second functional, once it is predicted to gain under 4 meV more in the first or 8 meV in the second, and that gain is counted. One that runs out of steps may have up to 50 meV left. The size correction (after Kumagai and Oba) uses a static permittivity of 17 to 26 by axis.", "Only the nearest neighbours are listed, so longer bonds may be left out.", "In such a compound of Ti, HSE06's gap may be too wide as well as too narrow, and the levels' depths err with it.", "The remaining notes are on the crystal's structure and ground state.", "In a wide-gap oxide of Ti, V, Nb, Ta, Mo or W, the gap in r²SCAN is typically 0 to 15% below the measured edge of absorption, by our tests."], "caution": "Some of these results are doubtful; see the notes after them.", "values": {"host_band_gap_eV": 4.38, "stable_charges": [1, 0], "further_charges_may_be_stable": true, "transition_levels": [{"charges": "+1/0", "above_valence_band_eV": 3.47, "below_conduction_band_eV": 0.91}]}, "structure": {"cell": {"a": 4.433, "b": 5.65, "c": 8.614, "beta": 119.54}, "sites": [["Zn", "2a", 0, 0, 0], ["Ti", "2d", 0.5, 0, 0.5], ["B", "4e", 0.2483, 0.1294, 0.7472], ["O", "4e", 0.0642, 0.6735, 0.904], ["O", "4e", 0.2742, 0.1959, 0.9081], ["O", "4e", 0.4766, 0.5385, 0.7628]], "relaxed_in": "r²SCAN", "starting_structure": "a calculated one from the Open Quantum Materials Database"}, "ground_state": {"method": "r²SCAN", "program": "our DFT code", "energy_above_hull_meV_per_atom": 72, "magnetic_order": "none"}, "notes_on_the_results": {"notes": ["VASP then ran HSE06 on two of the defect's structures and on the perfect cell, with the atoms held. Those are the states that were stable in r²SCAN or might become so, and the hybrid hasn't tested any other charge. The valence-band top is the perfect cell's highest level, moved by r²SCAN's step from its k-point to the true top, and the gap of 4.4 eV is HSE06's by our DFT code.", "As the Fermi level rises through the gap, the defect's charge goes from +1 to 0. (+1/0) lies 3.47 eV above the valence-band top and 0.91 eV below the conduction-band bottom. No negative state was found to be stable in the gap (but no starting structure put a second electron into the first one's distortion).", "Counting from the valence-band top, the study from r²SCAN's energies, in the same gap, has (+1/0) at 3.46 eV. That study's energy at a charge of 0 isn't plain r²SCAN's, whose self-interaction tends to spread a carrier. The trapped electron's energy is taken from its orbital, as calculated in the same structure without that carrier.", "At a charge of +1, it has 6 O at 2.29 to 2.39 Å, where Zn had 6 O at 2.07 to 2.22 Å. At a charge of 0, with one unpaired electron and 95% of the atoms' spin on one Ti, it has 7 O at 2.27 to 2.68 Å, where Zn had 6 O at 2.07 to 2.22 Å.", "At a charge of 0, HSE06 leaves a force of 0.7 eV/Å, net of any in the perfect cell, on an atom, so that state might gain up to some tenths of an eV by relaxing. With self-interaction taken out, the study in r²SCAN traps an electron 0.92 eV from the conduction-band bottom, at a charge of 0. Methods can differ by half an eV or more on such a carrier, even on one structure.", "The 4f electrons of Pr are held in the core, so any band edge, level or trapping that they would bring is left out. At a charge of −1 the extra electrons spread widely from each of the search's usual starting structures that settled in PBEsol, whose conduction band lies too low. So four distorted starting structures were relaxed again at a k-point where that band lies 0.05 eV higher. None gave a settled structure with those electrons localised in the gap. A DX centre isn't ruled out."]}, "run_times": {"this_property": ["Our DFT code, r²SCAN single point (20 atoms, 48 k-points): 5 s on 4 vCPUs (AMD EPYC).", "Our DFT code, HSE06 single point with band energies (20 atoms, 36 k-points, bands at 5 k-points): 2.6 min on 16 vCPUs (Intel Xeon).", "Our DFT code, r²SCAN single point with band energies (20 atoms, 96 k-points, bands at 4 k-points): 15 s on 4 vCPUs (Intel Xeon).", "Our DFT code, r²SCAN DFPT Γ-point phonons, permittivity and Born charges with their ground state (20 atoms, 48 k-points, further k-points of its own for the field's response): 46 s on 16 vCPUs (Intel Xeon).", "pydefect, finite-size charge corrections, 18 runs: 2 to 5 s each on 4 vCPUs (AMD EPYC), summing to 52 s.", "Its runs, timed or not, include those on the perfect crystal, and the semilocal search for the defect's structures."]}}